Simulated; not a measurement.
{"formula": "LaMgPd2Si2", "space_group": "P-3m1", "property": "relaxed structure and formation energy", "method": {"name": "r²SCAN", "program": "dft", "known_error": "On alloys and other crystals with few anions or none in our tests, it missed measured formation enthalpies by 0.05 eV per atom and volumes by 1.5% on average. Its competing phases and elements may have used any of our builds. Put on one zero, their energies agreed within 0.13 meV per atom in nine of ten, but about one magnetic run in fifty ended in another state."}, "notes": ["A learned potential took the relaxation's first steps, and DFT finished it. No distortion of lower symmetry was looked for, except any that an order of spins or orbitals brings, so the crystal may be unstable against one.", "The hull is built from a list of measured and predicted phases of these elements, in the same method. Most of those were relaxed by a learned potential and then loosely by DFT, which in a few left the potential's cell as it was.", "In our tests the cohesive energies of 22 transition metals missed by 0.4 eV per atom on average, and a compound carries its elements' errors in proportion.", "The states at the Fermi level are averaged over about 0.1 eV.", "Our list of phases has no other structure of this formula, so none was compared."], "structure": {"cell": {"a": 4.272, "c": 7.133}, "sites": [["La", "1a", 0, 0, 0], ["Mg", "1b", 0, 0, 0.5], ["Pd", "2d", "1/3", "2/3", 0.3376], ["Si", "2d", "1/3", "2/3", 0.7119]], "relaxed_in": "r²SCAN", "before_relaxation": {"source": "a calculated one from the Alexandria database", "space_group": "P-3m1", "cell": {"a": 4.29, "c": 7.134}, "sites": [["La", "1a", 0, 0, 0], ["Mg", "1b", 0, 0, 0.5], ["Pd", "2d", "1/3", "2/3", 0.3346], ["Si", "2d", "1/3", "2/3", 0.7152]]}}, "values": {"formation_energy_eV_per_atom": -0.816, "energy_above_hull_meV_per_atom": 37, "cohesive_energy_eV_per_atom": 4.68, "band_gap_eV": 0.0, "states_at_fermi_level_per_eV_per_atom": 0.48, "unenhanced_sommerfeld_coefficient_mJ_per_K2_per_mol_of_atoms": 1.14, "density_g_per_cm3": 6.37, "volume_Å3_per_atom": 18.79, "magnetic_order": "none", "dimensions_of_bonding": 3, "is_polar": false, "nearest_neighbours_Å": {"Pd–Si": 2.49, "Mg–Pd": 2.73, "La–Si": 3.21}, "neighbours": {"La": "6 Si at 3.21 Å, 6 Pd at 3.45 Å and 2 Mg at 3.57 Å", "Mg": "6 Pd at 2.73 Å, 6 Si at 2.89 Å and 2 La at 3.57 Å", "Pd": "4 Si (3 at 2.49 and 1 at 2.67 Å), 3 Mg at 2.73 Å, 3 Pd at 3.38 Å and 3 La at 3.45 Å", "Si": "4 Pd (3 at 2.49 and 1 at 2.67 Å), 3 Mg at 2.89 Å and 3 La at 3.21 Å"}, "shortest_distances_of_other_pairs_Å": {"Si–Si": 3.9}, "lowest_mixture_of_other_formulas": [{"formula": "La2PdSi3", "space_group": "P6/mmm", "share_of_atoms": 0.333, "formation_energy_eV_per_atom": -0.984, "structure_is_by_analogy": true}, {"formula": "LaPd2Si2", "space_group": "I4/mmm", "share_of_atoms": 0.278, "formation_energy_eV_per_atom": -0.958, "structure_is_from": "the Materials Project"}, {"formula": "Mg4Pd4Si3", "space_group": "C2/c", "share_of_atoms": 0.204, "formation_energy_eV_per_atom": -0.617, "structure_is_by_analogy": true}, {"formula": "MgPd", "space_group": "Pm-3m", "share_of_atoms": 0.185, "formation_energy_eV_per_atom": -0.717, "structure_is_from": "the Materials Project"}], "energy_above_that_mixture_meV_per_atom": 37}, "notes_on_the_results": {"notes": ["The formation energy is relative to double hcp La, hcp Mg, fcc Pd (ferromagnetic in r²SCAN, unlike the real metal; the moments lower that metal by about 10 meV per Pd atom) and diamond Si.", "No lower state came from starting with parallel spins."]}, "run_times": {"relaxation_and_ground_state": ["The learned potential PET-MAD, first guess at the structure, which DFT may not use (6 atoms): 12 s on 4 vCPUs (AMD EPYC).", "r²SCAN single point, 5 runs (6 atoms): from 7 s (320 k-points, light settings) to 13 s (320 k-points, spin-polarised, light settings) on 4 vCPUs (AMD EPYC), summing to 49 s.", "r²SCAN relaxation (6 atoms, 450 k-points, 5 steps): 15 s on 4 vCPUs (AMD EPYC).", "r²SCAN relaxation (6 atoms, 972 k-points, 4 steps): 8 s on 16 vCPUs (AMD EPYC).", "r²SCAN single point with band energies (6 atoms, 450 k-points, bands at 237 k-points): 20 s on 4 vCPUs (AMD EPYC).", "Together these used 8.5 vCPU-minutes."]}}